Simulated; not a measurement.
{"material": "Ni(001) on Mg-ended KMgF₃(001) (cubic perovskite structure)", "family": "metal films on oxides and halides", "design": {"metal": "Ni(001)", "substrate": "KMgF3(001):Mg"}, "interface": "Ni(001) on Mg-ended KMgF₃(001) (cubic perovskite structure)", "metal_structure": "fcc", "model": "A clean film on a clean face, at 0 K. It is strained to a common cell with at least six of its atoms to a layer, and never to a smaller one or a multiple of that, even where the two lattices match, so it usually meets the face at many different sites. The work of adhesion is the work to part them, or twice the metal's surface energy if that is less. The contact angle follows from it by the Young–Dupré equation.", "method": "r²SCAN+rVV10 with PAW at 450 eV, in the DFT code. The learned potential PET-MAD searched for the face's reconstruction and the film's placing, and DFT relaxed the lowest that it found, with the ceramic's lower half held and the film's outer layers rigid. There is no dipole correction. Each material's crystal and surface energy, and an insulator's band edges, were calculated once beforehand, and aren't among this design's timed runs.", "check_against_measurements": {"summary": "The work of adhesion was compared with published wetting, mostly read at second hand (Harding 1970, Ogino 1973, Li 1992, Gladkikh 2015, and others). Nearly all is of liquid drops, whose works were divided by 0.78, the median ratio of the liquids' measured tensions to the calculated surface energies. On 46 pairs, changes were 0.73 J/m² off, against 0.84 for predicting none, but changes of substrate alone were no better than predicting none, and Fe, Co and Ni on silica came out about 1 J/m² too low. So the least change is supported only for a change of metal. A single contact angle, fitted to all pairs, does better, at 0.60. Pairs that reacted in the laboratory were left out, though some are allowed here, such as Ti on MgO. The angle was not scored, and the height and the barrier are unchecked. Three pairs that were found later, on Y₂O₃ and BaTiO₃, were missed by 0.4 to 0.6 J/m², and leave those figures nearly as they are. Only 16 of the listed crystals were compared, so the rest are unchecked, as are films of Sb, Bi and compounds.", "properties": {"work of adhesion": {"bar": "missed, with an error in a change of 0.73 J/m² where at most 0.45 was allowed, and 73% of signs right where 80% were needed", "least_change_taken_as_resolved": "0.8 J/m²"}}, "failed": {"a work of adhesion's change between two substrates": "an error in a change of 0.68 J/m², against a bar of 0.45 and 0.60 for predicting no change"}}, "warnings": ["This face's ending names its highest atoms, or an ionic crystal's highest cation, which needn't make up its whole outer plane.", "The pair was screened for reactions by a potential with no spin, which can miss this metal's."], "work_of_adhesion_J_per_m2": 0.62, "work_to_part_J_per_m2": 0.62, "work_to_part_before_sides_relax_J_per_m2": 0.86, "work_to_part_by_PET_MAD_J_per_m2": 0.3, "contact_angle_degrees": 142, "metal_surface_energy_J_per_m2": 2.91, "ceramic_surface_energy_mean_of_both_faces_J_per_m2": 0.71, "first_layer_above_highest_ceramic_atom_angstrom": 2.31, "first_layer_to_nearest_ceramic_atom": {"Ni–K": {"least_angstrom": 4.57, "mean_angstrom": 4.8}, "Ni–F": {"least_angstrom": 2.16, "mean_angstrom": 2.76}, "Ni–Mg": {"least_angstrom": 2.79, "mean_angstrom": 3.01}}, "in_the_top_angstrom_of_a_cell_of_the_bare_face": "2 F and 1 Mg", "area_angstrom2": 78.5, "film_principal_strains": [0.0025, 0.0025], "angle_as_laid_between_film_shortest_in_plane_bond_and_face_shortest_repeat_degrees": 29.7, "k_mesh": [3, 3, 1], "electron_barrier_with_HSE06_edges_eV": 4.45, "ceramic_HSE06_gap_on_its_mesh_eV": 9.72, "barrier_range_over_the_middle_atoms_eV": 0.27, "barrier_definition": "The bulk's HSE06 conduction edge, lined up on the electrostatic potential at the slab's middle atoms, less the slab's r²SCAN+rVV10 Fermi level. The range is the span of those atoms' line-ups. That span is between single sites of a thin, relaxed slab, and isn't the mean's error. In 173 test designs the innermost atoms alone moved the mean by at most about 0.25 eV.", "bulk_HSE06_and_r2SCAN_edges_seconds_on_16_CPUs": 21, "crystals": ["KMgF₃ is indexed in Pm-3m, with a = 3.962 Å, as DFT relaxed it. It started from the Crystallography Open Database's entry 9006966, which PET-MAD relaxed first."], "structure_relaxed_by_PET_MAD": {"cell_angstrom": [[3.962, 7.924, 0.0], [-7.924, 3.962, 0.0], [0.0, 0.0, 28.613]], "elements": ["K", "K", "K", "K", "K", "F", "F", "F", "F", "F", "Mg", "Mg", "Mg", "Mg", "Mg", "F", "F", "F", "F", "F", "F", "F", "F", "F", "F", "K", "K", "K", "K", "K", "F", "F", "F", "F", "F", "Mg", "Mg", "Mg", "Mg", "Mg", "F", "F", "F", "F", "F", "F", "F", "F", "F", "F", "K", "K", "K", "K", "K", "F", "F", "F", "F", "F", "Mg", "Mg", "Mg", "Mg", "Mg", "F", "F", "F", "F", "F", "F", "F", "F", "F", "F", "Ni", "Ni", "Ni", "Ni", "Ni", "Ni", "Ni", "Ni", "Ni", "Ni", "Ni", "Ni", "Ni", "Ni", "Ni", "Ni", "Ni", "Ni", "Ni", "Ni", "Ni", "Ni", "Ni", "Ni", "Ni", "Ni", "Ni", "Ni", "Ni", "Ni", "Ni", "Ni", "Ni", "Ni", "Ni", "Ni", "Ni", "Ni", "Ni", "Ni", "Ni", "Ni", "Ni", "Ni", "Ni", "Ni", "Ni", "Ni", "Ni", "Ni", "Ni", "Ni"], "positions_angstrom": [[-3.962, 3.962, 5.567], [-3.962, 7.924, 5.567], [-7.924, 3.962, 5.567], [0.0, 3.962, 5.567], [0.0, 7.924, 5.567], [-1.981, 5.943, 5.5], [-1.981, 9.905, 5.5], [-5.943, 5.943, 5.5], [1.981, 5.943, 5.5], [-1.981, 1.981, 5.5], [-1.981, 5.943, 7.466], [-1.981, 9.906, 7.466], [-5.943, 5.943, 7.466], [1.981, 5.943, 7.466], [-1.981, 1.981, 7.466], [-3.962, 5.943, 7.494], [-3.962, 9.905, 7.494], [0.0, 1.981, 7.494], [0.0, 5.943, 7.494], [-3.962, 1.981, 7.494], [-1.981, 3.962, 7.494], [-1.981, 7.924, 7.494], [-5.943, 3.962, 7.494], [1.981, 3.962, 7.494], [1.981, 7.924, 7.494], [-3.962, 3.962, 9.465], [-3.962, 7.924, 9.465], [0.0, 0.0, 9.465], [0.0, 3.962, 9.465], [0.0, 7.924, 9.465], [-1.981, 5.943, 9.465], [-1.981, 9.905, 9.465], [-5.943, 5.943, 9.465], [1.981, 5.943, 9.465], [-1.981, 1.981, 9.465], [-1.984, 5.95, 11.452], [-1.984, 9.904, 11.444], [-5.939, 5.948, 11.444], [1.971, 5.95, 11.444], [-1.982, 1.993, 11.444], [-3.954, 5.947, 11.476], [-3.969, 9.909, 11.48], [0.002, 1.988, 11.478], [-0.014, 5.951, 11.476], [-3.964, 1.986, 11.459], [-1.983, 3.979, 11.478], [-1.988, 7.919, 11.477], [-5.944, 3.963, 11.48], [1.977, 3.967, 11.459], [1.976, 7.933, 11.481], [-3.975, 3.962, 13.439], [-3.976, 7.946, 13.442], [-7.928, 3.971, 13.45], [0.002, 3.96, 13.445], [0.008, 7.938, 13.448], [-1.989, 5.96, 13.539], [-1.964, 9.845, 13.446], [-5.881, 5.975, 13.448], [1.907, 5.93, 13.448], [-2.003, 2.055, 13.448], [-1.991, 5.966, 15.495], [-1.964, 9.961, 15.402], [-5.991, 5.976, 15.405], [2.015, 5.933, 15.405], [-2.008, 1.952, 15.406], [-3.957, 6.119, 15.698], [-3.934, 9.88, 15.341], [-0.042, 2.022, 15.352], [-0.022, 5.836, 15.69], [-3.966, 1.988, 15.398], [-2.132, 3.999, 15.683], [-1.849, 7.934, 15.698], [-5.91, 4.01, 15.342], [1.956, 3.975, 15.408], [1.946, 7.9, 15.354], [5.816, 14.744, 18.071], [2.76, 10.112, 18.08], [0.632, 8.949, 18.011], [3.724, 13.526, 17.838], [1.551, 12.2, 17.846], [-0.652, 11.05, 18.014], [-2.77, 9.875, 18.086], [2.4, 15.701, 17.839], [0.223, 14.374, 17.842], [-1.872, 13.175, 18.092], [3.957, 8.015, 18.057], [-0.935, 16.583, 18.014], [4.889, 11.337, 18.006], [3.488, 6.324, 19.702], [4.413, 9.708, 19.705], [2.26, 8.476, 19.702], [5.302, 13.046, 19.656], [3.185, 11.872, 19.627], [1.058, 10.626, 19.66], [-1.076, 9.362, 19.659], [4.055, 15.166, 19.624], [1.973, 13.954, 19.548], [-0.112, 12.748, 19.631], [-2.282, 11.514, 19.707], [0.763, 16.038, 19.626], [-1.359, 14.875, 19.66], [5.781, 14.719, 21.38], [2.733, 10.148, 21.38], [0.6, 8.928, 21.38], [3.648, 13.5, 21.38], [1.514, 12.281, 21.38], [-0.619, 11.062, 21.38], [-2.753, 9.843, 21.38], [2.429, 15.634, 21.38], [0.295, 14.414, 21.38], [-1.838, 13.195, 21.38], [3.952, 8.014, 21.38], [-0.924, 16.548, 21.38], [4.867, 11.367, 21.38], [3.495, 6.338, 23.113], [4.41, 9.69, 23.113], [2.276, 8.471, 23.113], [5.324, 13.043, 23.113], [3.191, 11.824, 23.113], [1.057, 10.605, 23.113], [-1.076, 9.386, 23.113], [4.105, 15.176, 23.113], [1.972, 13.957, 23.113], [-0.162, 12.738, 23.113], [-2.295, 11.519, 23.113], [0.752, 16.091, 23.113], [-1.381, 14.872, 23.113]]}, "structure_relaxed_by_DFT": {"cell_angstrom": [[3.962, 7.924, 0.0], [-7.924, 3.962, 0.0], [0.0, 0.0, 28.613]], "elements": ["K", "K", "K", "K", "K", "F", "F", "F", "F", "F", "Mg", "Mg", "Mg", "Mg", "Mg", "F", "F", "F", "F", "F", "F", "F", "F", "F", "F", "K", "K", "K", "K", "K", "F", "F", "F", "F", "F", "Mg", "Mg", "Mg", "Mg", "Mg", "F", "F", "F", "F", "F", "F", "F", "F", "F", "F", "K", "K", "K", "K", "K", "F", "F", "F", "F", "F", "Mg", "Mg", "Mg", "Mg", "Mg", "F", "F", "F", "F", "F", "F", "F", "F", "F", "F", "Ni", "Ni", "Ni", "Ni", "Ni", "Ni", "Ni", "Ni", "Ni", "Ni", "Ni", "Ni", "Ni", "Ni", "Ni", "Ni", "Ni", "Ni", "Ni", "Ni", "Ni", "Ni", "Ni", "Ni", "Ni", "Ni", "Ni", "Ni", "Ni", "Ni", "Ni", "Ni", "Ni", "Ni", "Ni", "Ni", "Ni", "Ni", "Ni", "Ni", "Ni", "Ni", "Ni", "Ni", "Ni", "Ni", "Ni", "Ni", "Ni", "Ni", "Ni", "Ni"], "positions_angstrom": [[-3.962, 3.962, 5.567], [-3.962, 7.924, 5.567], [-7.924, 3.962, 5.567], [0.0, 3.962, 5.567], [0.0, 7.924, 5.567], [-1.981, 5.943, 5.5], [-1.981, 9.905, 5.5], [-5.943, 5.943, 5.5], [1.981, 5.943, 5.5], [-1.981, 1.981, 5.5], [-1.981, 5.943, 7.466], [-1.981, 9.906, 7.466], [-5.943, 5.943, 7.466], [1.981, 5.943, 7.466], [-1.981, 1.981, 7.466], [-3.962, 5.943, 7.494], [-3.962, 9.905, 7.494], [0.0, 1.981, 7.494], [0.0, 5.943, 7.494], [-3.962, 1.981, 7.494], [-1.981, 3.962, 7.494], [-1.981, 7.924, 7.494], [-5.943, 3.962, 7.494], [1.981, 3.962, 7.494], [1.981, 7.924, 7.494], [-3.962, 3.962, 9.465], [-3.962, 7.924, 9.465], [0.0, 0.0, 9.465], [0.0, 3.962, 9.465], [0.0, 7.924, 9.465], [-1.981, 5.943, 9.465], [-1.981, 9.905, 9.465], [-5.943, 5.943, 9.465], [1.981, 5.943, 9.465], [-1.981, 1.981, 9.465], [-1.982, 5.95, 11.447], [-1.983, 9.903, 11.443], [-5.937, 5.949, 11.443], [1.971, 5.95, 11.443], [-1.982, 1.995, 11.443], [-3.952, 5.945, 11.459], [-3.969, 9.91, 11.468], [0.003, 1.988, 11.469], [-0.013, 5.953, 11.459], [-3.964, 1.987, 11.44], [-1.979, 3.98, 11.46], [-1.987, 7.919, 11.458], [-5.944, 3.963, 11.469], [1.979, 3.968, 11.44], [1.978, 7.935, 11.469], [-3.977, 3.963, 13.436], [-3.978, 7.95, 13.438], [-7.927, 3.973, 13.443], [0.006, 3.961, 13.437], [0.012, 7.947, 13.439], [-1.984, 5.958, 13.502], [-1.955, 9.838, 13.422], [-5.868, 5.986, 13.421], [1.902, 5.926, 13.422], [-2.014, 2.068, 13.422], [-1.987, 5.968, 15.444], [-1.96, 9.974, 15.386], [-5.999, 5.982, 15.387], [2.027, 5.936, 15.387], [-2.006, 1.947, 15.389], [-3.947, 6.139, 15.644], [-3.924, 9.879, 15.279], [-0.047, 2.034, 15.269], [-0.026, 5.821, 15.65], [-3.963, 1.996, 15.342], [-2.145, 4.008, 15.651], [-1.827, 7.929, 15.648], [-5.904, 4.02, 15.268], [1.962, 3.98, 15.343], [1.941, 7.897, 15.28], [5.815, 14.737, 18.058], [2.759, 10.111, 18.068], [0.642, 8.943, 18.0], [3.726, 13.526, 17.789], [1.554, 12.198, 17.794], [-0.661, 11.043, 18.001], [-2.771, 9.866, 18.066], [2.394, 15.701, 17.785], [0.222, 14.366, 17.789], [-1.863, 13.169, 18.075], [3.961, 8.012, 18.009], [-0.934, 16.583, 18.003], [4.89, 11.318, 17.998], [3.495, 6.328, 19.686], [4.416, 9.694, 19.69], [2.272, 8.47, 19.686], [5.309, 13.045, 19.641], [3.192, 11.865, 19.617], [1.064, 10.619, 19.644], [-1.079, 9.36, 19.642], [4.062, 15.167, 19.614], [1.976, 13.951, 19.538], [-0.11, 12.736, 19.618], [-2.286, 11.511, 19.69], [0.762, 16.038, 19.615], [-1.356, 14.864, 19.645], [5.785, 14.716, 21.401], [2.737, 10.144, 21.401], [0.604, 8.925, 21.401], [3.651, 13.497, 21.401], [1.518, 12.278, 21.401], [-0.616, 11.058, 21.401], [-2.749, 9.839, 21.401], [2.432, 15.63, 21.401], [0.299, 14.411, 21.401], [-1.835, 13.192, 21.401], [3.956, 8.011, 21.401], [-0.92, 16.544, 21.401], [4.87, 11.363, 21.401], [3.499, 6.334, 23.134], [4.413, 9.687, 23.134], [2.28, 8.468, 23.134], [5.328, 13.04, 23.134], [3.194, 11.82, 23.134], [1.061, 10.601, 23.134], [-1.073, 9.382, 23.134], [4.109, 15.173, 23.134], [1.975, 13.954, 23.134], [-0.158, 12.735, 23.134], [-2.292, 11.516, 23.134], [0.756, 16.087, 23.134], [-1.377, 14.868, 23.134]]}, "run_times": ["search of a film's placings with PET-MAD (127 atoms): 130 s on 16 vCPUs (AMD EPYC).", "r²SCAN+rVV10 relaxation of a slab (127 atoms): 282 s on 60 vCPUs (AMD EPYC).", "r²SCAN+rVV10 relaxation of a slab, 4 runs (52 to 75 atoms): 62 to 313 s each on 16 vCPUs (AMD EPYC).", "r²SCAN+rVV10 levels of a slab (127 atoms): 114 s on 60 vCPUs (AMD EPYC)."]}